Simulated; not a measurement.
{"formula": "Zn3GaAlSe6", "space_group": "R3", "property": "refractive index and optical absorption", "method": {"name": "r²SCAN by independent particles, moved to HSE06's gap, without excitons, local fields, phonons or spin–orbit coupling", "program": "dft", "known_error": "In our tests on 54 crystals with direct gaps over 1.2 eV, it missed the refractive index measured below the gap by 3% on average, while Abbe numbers were about a quarter too high, and absorption near the edge was often only half the measured."}, "notes": ["The onsets share the error of HSE06's gap. In our tests on 150 semiconductors to which it gave 1 to 4 eV, HSE06 missed the measured gap by 0.3 eV on average, and was up to about 1 eV too narrow in ionic ones.", "The remaining notes are on the crystal's structure and ground state.", "The gap in r²SCAN is typically 20 to 30% too narrow, by our tests."], "caution": "Some of these results are doubtful; see the notes after them.", "structure": {"cell": {"a": 6.867, "c": 19.354}, "sites": [["Zn", "9b", 0.0057, 0.3154, 0], ["Ga", "3a", 0, 0, 0.1647], ["Al", "3a", 0, 0, 0.5006], ["Se", "3a", 0, 0, 0.2907], ["Se", "3a", 0, 0, 0.6261], ["Se", "3a", 0, 0, 0.9478], ["Se", "9b", 0.0005, 0.3363, 0.127]], "relaxed_in": "r²SCAN", "starting_structure": "a calculated one, made by putting other elements into a structure from the Materials Project or the Crystallography Open Database and relaxing it with the learned potential PET-OMat"}, "values": {"refractive_index_at_long_wavelengths": 2.46, "electronic_permittivity": 6.03, "refractive_index_at_589_nm": 2.61, "refractive_index_at_589_nm_by_polarisation": {"across c": 2.6, "along c": 2.63}, "birefringence_at_long_wavelengths": 0.022, "birefringence_at_589_nm": 0.03, "abbe_number": null, "onset_of_direct_absorption_at_1_per_μm_eV": 2.67, "onset_above_band_gap_eV": 0.09, "onset_of_direct_absorption_at_10_per_μm_eV": 3.72, "direct_absorption_at_589_nm_per_μm": 0, "efficiency_of_an_ideal_solar_cell_0.5_μm_thick_by_direct_absorption_percent": 9.2}, "ground_state": {"method": "r²SCAN", "program": "dft", "energy_above_hull_meV_per_atom": 22, "magnetic_order": "none"}, "notes_on_the_results": {"notes": ["Every transition is moved up by 0.48 eV, which makes the least direct gap 2.59 eV, as in HSE06. That is also its band gap, to within 0.02 eV.", "The transition across r²SCAN's least direct gap, at Γ, is allowed: its Kane energy 2|p|²/m is 2.99 eV, as a mean over polarisations (0.00 across c and 9.0 along c). Another strong transition lies only 0.09 eV higher, and isn't counted.", "Some polarisation reaches 1 per μm at 2.61 eV, and at 2.71 eV all of them do, a spread of 0.10 eV. By axis, it is first reached at 2.71 eV across c and 2.61 eV along c.", "Up to 10 eV, the mean ε₂, smoothed, has a peak of 11 at 5.8 eV.", "The mean index rises by 0.1630 from 656 to 486 nm, for an Abbe number of 9.9, which doesn't count, since the crystal absorbs at or near those wavelengths.", "Sunlight (AM1.5G) offers 5.2 mA/cm² above the band gap of 2.58 eV, of which a film 500 nm thick on a mirror, with no reflection at its front, absorbs 4.4. With only the radiative loss of a perfect absorber with that gap, a film's efficiency would be 9.2%.", "Spin–orbit coupling, which is left out, narrows the band gap by 0.07 eV, and may move the onsets by as much."]}, "run_times": {"this_property": ["HSE06 single point with band energies (11 atoms, 50 k-points, bands at 4 k-points): 47 s on 16 vCPUs (AMD EPYC).", "r²SCAN single point with independent-particle optics, 2 runs (11 atoms, 4×4×4 k-mesh): 24 s (1 k-point for the optics, 20 empty bands) and 13 min (49 empty bands) on 4 vCPUs (AMD EPYC).", "Together these used 65 vCPU-minutes."]}}